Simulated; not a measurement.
{"formula": "V5Mo6Mn", "space_group": "Immm", "property": "electric field gradients and quadrupole couplings", "method": {"name": "r²SCAN", "program": "dft", "known_error": "In our tests on 74 crystals, none a known magnet or with a U, 83 quadrupole couplings lay typically 10% from the measured ones, but small ones can be far off, and in four salts with nearly degenerate d orbitals Fe's Mössbauer splittings were mostly 1.6 to 3 times too large."}, "notes": ["The gradients are for atoms at rest. Vzz is the tensor's principal value of largest size. A coupling is the size of eQVzz/h, for the isotope's tabulated quadrupole moment Q (Stone, IAEA, INDC(NDS)-0833, 2021). A site's number counts its element's sites in the structure's order.", "The gradients are those of the magnetic state, whose order, uneven filling of the orbitals or slight distortion can give a site a gradient or an asymmetry that the structure's symmetry forbids. Where it makes a site's atoms differ, the largest is given. An NQR line leaves out the hyperfine field of that order, which would split it.", "The remaining notes are on the crystal's structure and ground state.", "r²SCAN can give a metal moments that are too large, or that the real one lacks, and can choose the wrong order."], "caution": "Some of these results are doubtful; see the notes after them.", "values": {"sites": {"V1": {"Vzz_1e21_V_per_m2": 1.46, "asymmetry": 0.27, "Vzz_axis": "along b", "isotope": "51V", "quadrupole_coupling_size_MHz": 1.84, "highest_NQR_line_MHz": 0.39}, "V2": {"Vzz_1e21_V_per_m2": -0.8, "asymmetry": 0.06, "Vzz_axis": "along b", "isotope": "51V", "quadrupole_coupling_size_MHz": 1.0, "highest_NQR_line_MHz": 0.215}, "V3": {"Vzz_1e21_V_per_m2": 0.09, "asymmetry": 0.6, "Vzz_axis": "along a", "isotope": "51V", "quadrupole_coupling_size_MHz": 0.111, "highest_NQR_line_MHz": 0.023}, "Mo1": {"Vzz_1e21_V_per_m2": -0.77, "asymmetry": 0.52, "isotope": "95Mo", "quadrupole_coupling_size_MHz": 0.412, "highest_NQR_line_MHz": 0.118}, "Mo2": {"Vzz_1e21_V_per_m2": -0.88, "asymmetry": 0.14, "isotope": "95Mo", "quadrupole_coupling_size_MHz": 0.467, "highest_NQR_line_MHz": 0.14}, "Mn": {"Vzz_1e21_V_per_m2": null}}}, "structure": {"cell": {"a": 4.307, "b": 6.087, "c": 12.916}, "sites": [["V", "2a", 0, 0, 0], ["V", "4i", 0, 0, 0.3343], ["V", "4j", 0.5, 0, 0.1667], ["Mo", "4h", 0, 0.2482, 0.5], ["Mo", "8l", 0, 0.251, 0.1654], ["Mn", "2d", 0.5, 0, 0.5]], "relaxed_in": "r²SCAN", "starting_structure": "a calculated one from the Alexandria database"}, "ground_state": {"method": "r²SCAN", "program": "dft", "energy_above_hull_meV_per_atom": 74, "magnetic_order": "ferromagnetic", "kind_of_order_is_decided_in_this_method": false}, "notes_on_the_results": {"notes": ["In 10²¹ V/m², Vzz comes out as +0.27 (asymmetry 0.26) at Mn. That isn't given as a value, since it changes much with the k-points.", "At V3, a coarser mesh of k-points changes the gradient by 24%.", "By Löwdin's projections, V1's d orbitals hold 3.93 electrons, and dxy + dx²−y² − (dxz + dyz)/2 − dz² is 0.00, with z along the axis of Vzz; V2's d orbitals hold 3.93 electrons, and dxy + dx²−y² − (dxz + dyz)/2 − dz² is 0.00, with z along the axis of Vzz; V3's d orbitals hold 3.91 electrons, and dxy + dx²−y² − (dxz + dyz)/2 − dz² is 0.00, with z along the axis of Vzz. These counts move charge from anions to cations, so they compare only between sites with like neighbours, and to about 0.03 electron. A positive imbalance makes Vzz more positive, but uneven p orbitals, which aren't counted, often outweigh it.", "At Mo1 and Mo2, a coarser mesh of k-points may change the gradient by up to a quarter, or by 0.04 × 10²¹ V/m² where it is small.", "The remaining notes are on the crystal's structure and ground state.", "The magnetic order is undecided, since the lowest states are too close to rank with confidence."]}, "run_times": {"this_property": ["r²SCAN single point with electric field gradients, 2 runs (12 atoms, spin-polarised): 48 s (540 k-points) and 1.9 min (1,125 k-points) on 16 vCPUs (AMD EPYC).", "r²SCAN single point (12 atoms, 576 k-points, spin-polarised): 66 s on 16 vCPUs (AMD EPYC).", "Together these used 60 vCPU-minutes."]}}